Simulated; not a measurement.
{"subject": "Segregation of Ge in place of Rh to the Σ5 (310)[001] symmetric tilt boundary of RhAl (CsCl type)", "series": ["Guests in place of Rh at the Σ5 (310)[001] symmetric tilt boundary of RhAl (CsCl type), in which the guest changes", "Ge in place of Rh at the grain boundaries of RhAl (CsCl type), in which the boundary changes"], "method": "Plane-wave PAW r²SCAN, at a cutoff of 450 eV, with no spin–orbit coupling, zero-point energy or entropy. The periodic cell has 156 sites and one guest for every 0.84 nm² of the boundary, 8.9 Å from its images. Its size is fixed, and its second boundary, whose atoms are held, is 12.7 Å away. The learned potential PET-MAD proposed forms at the boundary from 34 starts. r²SCAN relaxed 6 of those forms, mostly the likeliest to be lowest. The perfect crystal, in a cell of 128 sites, was searched likewise. Throughout, the perfect crystal included, the guest replaces one Rh atom. It may prefer another sort of site, which isn't compared here. A guest beside a vacancy wasn't tried, and a large one may lie lower there. Relaxations ran to 0.015 eV/Å, looser than the program's default, on 5 k-points with a Gaussian smearing of 0.25 eV. Each energy is a single point on 27 k-points, at a smearing of 0.15 eV, with a search for lower electronic states, extrapolated to no smearing. In those the program solves a few k-points and interpolates to the rest, which isn't its default, and the search's trials take a coarser mesh. The other cells' meshes are about as dense. The other methods are such single points on r²SCAN's lowest structures, scaled to their own volume of RhAl: PBEsol (360 eV, lengths × 0.9977) and RPBE (360 eV, lengths × 1.0142). Neighbours are an element's atoms up to 1.25 times as far as its nearest. A Bader charge is left out where the program warned that the basins are ill-defined. A segregation energy is a form's energy less that of the guest's lowest form in the perfect crystal, so a negative one means that the boundary binds it. Whether the guest would dissolve or precipitate isn't tested.", "known_errors": "In our tests on 6 cases in conducting compounds, twice the area moved the lowest segregation energy by 0.03 eV on average (3% of the mean size, and at most 0.05 eV), and the change in the work of separation by 0.02 eV on average (2% of the mean size, and at most 0.03 eV). Harder searches on other potentials found a form over 0.05 eV lower, in the bulk or at the boundary, in 1 of 20 random cases, and on the faces in 1 of 20. The wider cells were of NiAl, RuAl and TiN, the searches were in those, ZrN and TaN, and neither had a silicide or an antisite.", "lab_check": "Too few measurements could be compared to pass or fail our segregation energies in conducting compounds. Against the only one, a loosely measured free energy in NiAl, r²SCAN bound the guest too strongly, by 438% of the measured size.", "clean_boundary": {"method": "r²SCAN", "crystal": "CsCl type", "sigma": 5, "disorientation_deg": 36.87, "energy_J_m2": 1.503, "excess_volume_A": 0.47, "work_of_separation_J_m2": 3.5, "roomiest_hole_radius_A": 2.24, "roomiest_hole_radius_in_the_bulk_A": 1.67, "repeat_in_coincidence_cells": 1, "found_by": "A search of 1,000 trials on interatomic potentials, ranked by the learned PET-MAD, varied the grains' slide, the boundary's number of atoms and its repeat, at the crystal's composition. r²SCAN relaxed the lowest candidates, and this is the lowest of those that ended soundly, or the simplest that ties with it."}, "in_the_perfect_crystal": [{"form": "in place of Rh", "r²SCAN": {"site_without_the_guest": {"neighbours": "8 Al at a mean 2.58 Å and 6 Rh at a mean 2.98 Å", "Voronoi_volume_A3": 13.2}, "guest_to_neighbours_A": {"Al": [2.63, 2.63, 2.63, 2.63, 2.63, 2.63, 2.63, 2.63], "Rh": [2.98, 2.98, 2.99, 2.99, 2.99, 3.0]}, "guest_Voronoi_volume_A3": 13.8, "largest_move_of_the_host_A": 0.06, "guest_Bader_charge_e": -1.13}}], "at_the_boundary": [{"form": "in place of Rh, 1.3 Å from the plane", "such_places_per_nm2": 7.13, "r²SCAN": {"site_without_the_guest": {"neighbours": "6 Al at a mean 2.56 Å and 5 Rh at a mean 2.87 Å", "Voronoi_volume_A3": 14.3}, "guest_to_neighbours_A": {"Rh": [2.39, 2.75, 2.89, 2.9, 2.97], "Al": [2.64, 2.64, 2.72, 2.72, 2.77, 2.77]}, "guest_Voronoi_volume_A3": 15.2, "largest_move_of_the_host_A": 0.19, "guest_Bader_charge_e": -0.59, "segregation_energy_eV": -2.24}}, {"form": "off its site, on the plane, with one Rh site (the roomiest) left empty 2.1 Å away", "such_places_per_nm2": 3.56, "r²SCAN": {"site_without_the_guest": {"neighbours": "8 Al at a mean 2.66 Å and 6 Rh at a mean 3.14 Å", "Voronoi_volume_A3": 15.0}, "guest_off_that_site_A": 2.09, "guest_to_neighbours_A": {"Rh": [2.36, 2.36, 2.41, 2.54, 2.54], "Al": [2.44, 2.44]}, "guest_Voronoi_volume_A3": 15.0, "largest_move_of_the_host_A": 0.42, "segregation_energy_eV": -1.75}}, {"form": "in place of Rh, 2.1 Å from the plane", "such_places_per_nm2": 7.13, "r²SCAN": {"site_without_the_guest": {"neighbours": "8 Al at a mean 2.61 Å and 5 Rh at a mean 2.98 Å", "Voronoi_volume_A3": 13.9}, "guest_to_neighbours_A": {"Rh": [2.53, 2.91, 2.98, 3.08], "Al": [2.67, 2.67, 2.68, 2.68, 2.76, 2.77, 2.8, 2.82]}, "guest_Voronoi_volume_A3": 15.2, "largest_move_of_the_host_A": 0.22, "guest_Bader_charge_e": -0.85, "segregation_energy_eV": -0.94}}, {"form": "in place of Rh, 3.1 Å from the plane (the tightest site)", "such_places_per_nm2": 7.13, "r²SCAN": {"site_without_the_guest": {"neighbours": "8 Al at a mean 2.58 Å and 6 Rh at a mean 3.01 Å", "Voronoi_volume_A3": 13.3}, "guest_to_neighbours_A": {"Al": [2.56, 2.56, 2.63, 2.63, 2.71, 2.71, 2.74, 2.74], "Rh": [2.64, 2.83, 2.93, 2.94]}, "guest_Voronoi_volume_A3": 13.9, "largest_move_of_the_host_A": 0.16, "guest_Bader_charge_e": -1.08, "segregation_energy_eV": -0.51}}], "lowest_form": {"segregation_energy_eV": {"r²SCAN": -2.24, "PBEsol": -2.08, "RPBE": -1.93}, "agreement": "The methods agree on the sign. In r²SCAN, PBEsol and RPBE the boundary binds the guest. They span 0.31 eV, or 14% of the largest."}, "cohesion": {"method": "The cell is parted at a weak cut, though not the weakest, by 13 Å of vacuum, with a dipole correction, and relaxed. The change in the work of separation is the guest's energy on the faces less that in its lowest form at the boundary (Rice and Wang's measure), so a positive one strengthens it and a negative one embrittles it. This is ideal brittle parting, with no plasticity, and it matters only as far as the guest gathers there. r²SCAN relaxed 1 of the potential's forms on the faces.", "lab_check": "Too few measurements could be compared to pass or fail our changes to cohesion in conducting compounds. r²SCAN had the right sign for 0 of 2 guests that mechanical tests find to strengthen NiAl's boundaries, or for 2 of 2 with the guest left where the cut finds it. No other compound was checked.", "with_the_guest_in_its_lowest_form_on_or_just_under_either_face": {"form": "0.8 Å beneath the outermost plane of a face that ends in Al, though open to the vacuum, with one Rh site left empty on the other face", "r²SCAN": {"site_without_the_guest": {"neighbours": "4 Al at a mean 2.46 Å and 3 Rh at a mean 2.92 Å"}, "guest_to_neighbours_A": {"Rh": [2.47, 2.47, 2.5, 2.5], "Al": [2.88, 2.96, 3.13]}, "largest_move_of_the_host_A": 0.11, "guest_Bader_charge_e": 0.19, "change_in_work_function_eV": -0.16, "segregation_energy_eV": -4.61}, "change_in_work_of_separation_eV_per_guest": {"r²SCAN": -2.37, "PBEsol": -2.42, "RPBE": -2.0}, "at_this_coverage": {"r²SCAN": {"J_m2": -0.45, "percent_of_the_clean_work": -12.9}}, "agreement": "The methods agree on the sign. In r²SCAN, PBEsol and RPBE it lowers the work of this parting, which may not be the easiest. They span 0.42 eV, or 17% of the largest."}, "with_the_guest_left_where_that_cut_finds_it": "the same form"}, "structure": {"about": "The lowest form at the boundary, relaxed in r²SCAN, in Å, from the guest outwards. The boundary is normal to z.", "cell": [[8.936, 0.0, 0.0], [0.0, 9.419, 0.0], [0.0, 0.0, 25.427]], "atoms": "Ge 0.00 0.00 0.00; Rh 0.00 -0.07 2.39; Al -1.54 0.83 -1.97; Al 1.55 0.83 -1.97; Al -1.54 -2.09 -0.80; Al 1.55 -2.09 -0.80; Rh 0.00 2.60 -0.90; Al -1.56 1.90 1.26; Al 1.57 1.90 1.26; Rh -2.89 -0.09 -0.14; Rh 2.90 -0.09 -0.14; Rh 0.00 -1.09 -2.76; Rh 0.00 -3.14 1.18; Rh -2.96 -0.05 2.46; Rh 2.97 -0.05 2.46; Al -1.49 -1.99 3.12; Al 1.50 -1.99 3.12; Rh -2.97 2.69 -0.89; Rh 2.98 2.69 -0.89; Rh 0.00 1.72 -3.79; Rh 0.00 2.72 3.26; Rh -2.97 -1.12 -2.84; Rh 2.98 -1.12 -2.84; Rh 0.00 -3.87 -1.87; Rh -2.97 -3.10 1.18; Rh 2.98 -3.09 1.18; Al -1.48 0.82 4.23; Al 1.49 0.82 4.23; Al -1.49 3.60 -2.80; Al 1.49 3.60 -2.80; Al -1.49 4.57 -0.12; Al 1.49 4.57 -0.12; Al -4.47 0.78 -1.86; Al -4.46 1.75 1.18; Al -1.48 -0.18 -4.71; Al 1.49 -0.18 -4.71; Al -4.46 -1.98 -0.75; Al -1.48 -2.97 -3.77; Al 1.49 -2.97 -3.77; Rh -2.99 1.73 -3.81; Rh 3.00 1.73 -3.81; Rh -2.98 2.72 3.29; Rh 2.99 2.72 3.29; Rh -2.99 -3.89 -1.90; Rh 2.99 -3.89 -1.90; Rh 0.00 -1.09 5.16; Al -1.50 4.62 2.49; Al 1.51 4.62 2.49; Rh 0.00 -3.85 4.24; Al -4.46 -1.97 3.11; Rh 0.00 -2.06 -5.67; Rh -2.97 -1.09 5.19; Rh 2.98 -1.09 5.19; Al -4.46 0.81 4.24; Rh 0.00 1.74 6.13; Al -4.47 3.59 -2.80; Al -4.47 4.59 -0.12; Al -1.49 2.67 -5.68; Al 1.49 2.67 -5.68; Rh -2.98 -3.84 4.25; Rh 2.99 -3.84 4.25; Al -1.49 3.62 5.16; Al 1.49 3.62 5.16; Al -4.47 -0.18 -4.71; Rh 0.00 4.55 -4.68; Al -4.47 -2.97 -3.78; Rh 0.00 0.76 -6.59; Rh -2.97 -2.06 -5.68; Rh 2.98 -2.06 -5.68; Al -4.46 4.62 2.49; Al -1.49 -2.94 6.13; Al 1.49 -2.94 6.13; Rh -2.97 1.74 6.13; Rh 2.98 1.74 6.13; Rh -2.98 4.55 -4.70; Rh 2.98 4.55 -4.70; Al -1.48 -0.16 7.04; Al 1.49 -0.16 7.04; Rh -2.98 0.76 -6.59; Rh 2.98 0.77 -6.59; Al -4.47 2.67 -5.69; Al -4.46 3.63 5.17; Al -1.49 -1.11 -7.57; Al 1.49 -1.11 -7.57; Al -1.49 -3.96 -6.59; Al 1.49 -3.96 -6.59; Al -4.46 -2.94 6.13; Rh 0.00 -2.04 8.02; Rh 0.00 3.60 -7.52; Al -4.46 -0.16 7.05; Rh 0.00 4.57 7.04; Al -1.49 2.68 8.02; Al 1.49 2.68 8.02; Al -1.49 1.70 -8.49; Al 1.49 1.70 -8.49; Rh -2.97 -2.04 8.03; Rh 2.98 -2.04 8.03; Rh -2.97 3.61 -7.53; Al -4.47 -1.11 -7.57; Rh 2.98 3.61 -7.53; Al -4.47 -3.96 -6.60; Rh -2.97 4.57 7.05; Rh 2.98 4.57 7.05; Rh 0.00 0.78 8.93; Rh 0.00 -3.06 -8.49; Rh -2.97 0.78 8.93; Rh 2.98 0.78 8.93; Rh 0.00 -0.20 -9.46; Rh -2.98 -3.06 -8.48; Rh 2.98 -3.06 -8.48; Al -4.46 2.68 8.02; Al -4.46 1.70 -8.49; Al -1.49 -3.95 8.94; Al 1.49 -3.95 8.94; Rh -2.97 -0.20 -9.47; Rh 2.98 -0.20 -9.47; Al -1.49 -1.10 9.92; Al 1.49 -1.10 9.92; Rh 0.00 3.61 9.87; Al -1.49 -2.09 -10.24; Al 1.49 -2.09 -10.24; Rh 0.00 2.58 -10.25; Al -1.49 4.49 -9.60; Al 1.49 4.49 -9.60; Al -4.46 -3.95 8.94; Rh -2.98 3.61 9.87; Rh 2.98 3.61 9.87; Al -4.47 -1.10 9.92; Rh -2.98 2.58 -10.25; Rh 2.98 2.58 -10.25; Al -1.49 1.71 10.83; Al 1.49 1.71 10.83; Rh 0.00 -3.05 10.82; Al -4.46 -2.09 -10.24; Al -4.46 4.49 -9.60; Rh -2.98 -3.05 10.83; Rh 2.98 -3.05 10.83; Al -1.49 0.76 -11.54; Al 1.49 0.76 -11.54; Rh 0.00 -0.20 11.81; Al -4.47 1.71 10.83; Rh 0.00 -3.81 -11.54; Rh -2.98 -0.20 11.81; Rh 2.98 -0.20 11.81; Al -4.46 0.76 -11.54; Rh -2.98 -3.81 -11.54; Rh 2.98 -3.81 -11.54; Al -1.49 -2.09 12.58; Al 1.49 -2.09 12.58; Al -1.49 4.49 11.95; Al 1.49 4.49 11.95; Rh 0.00 2.58 12.59; Rh -2.98 2.58 12.59; Rh 2.98 2.58 12.59; Al -4.46 -2.09 12.58; Al -4.46 4.49 11.95"}, "run_times": ["relaxations with the learned potential PET-MAD, which propose the guest's sites, 3 runs (128 to 156 atoms): 44 to 147 s each on 16 vCPUs (AMD EPYC, Intel Xeon).", "r²SCAN relaxation, 10 runs (128 to 156 atoms): 104 to 290 s each on 8 vCPUs (AMD EPYC, AMD EPYC 9755, Intel Xeon).", "r²SCAN single point, with a search for lower electronic states, in the DFT code (128 atoms): 32 s on one H100.", "r²SCAN single point, with a search for lower electronic states, in the DFT code, 7 runs (128 to 156 atoms): 446 to 1,532 s each on 16 vCPUs (AMD EPYC, Intel Xeon).", "PBEsol stresses of the perfect crystal, for its lattice, in the DFT code (2 atoms): 10 s on 16 vCPUs (AMD EPYC).", "PBEsol single point, with a search for lower electronic states, in the DFT code, 2 runs (128 to 156 atoms): 80 to 401 s each on 16 vCPUs (AMD EPYC, Intel Xeon).", "PBEsol single point, with a search for lower electronic states, in the DFT code, 2 runs (128 to 156 atoms): 21 to 28 s each on one H100.", "RPBE stresses of the perfect crystal, for its lattice, in the DFT code (2 atoms): 8 s on 16 vCPUs (AMD EPYC).", "RPBE single point, with a search for lower electronic states, in the DFT code, 3 runs (128 to 156 atoms): 102 to 483 s each on 16 vCPUs (AMD EPYC 9755, Intel Xeon).", "RPBE single point, with a search for lower electronic states, in the DFT code, 3 runs (128 to 156 atoms): 17 to 36 s each on one H200.", "PBEsol single point, with a search for lower electronic states, in the DFT code, 2 runs (156 atoms): 23 to 37 s each on one H200.", "r²SCAN relaxation (156 atoms): 18 s on one H200.", "r²SCAN relaxation, 3 runs (156 atoms): 187 to 224 s each on 16 vCPUs (AMD EPYC).", "r²SCAN single point, with a search for lower electronic states, in the DFT code (156 atoms): 58 s on one H200."]}